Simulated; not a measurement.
{"formula": "Ag3Bi3TiSe8", "space_group": "R-3m", "property": "effective masses", "method": {"name": "r²SCAN+rVV10 without spin–orbit coupling or phonons, as the bare bands' conductivity masses, averaged over each edge's carriers at 300 K", "program": "The DFT code and BoltzTraP2 26.3.1", "known_error": "Without spin–orbit coupling, masses in compounds of Tl, Pb, Bi, Po or At can be far off, and in our tests on two lead chalcogenides were about four times the measured ones or more."}, "notes": ["A carrier's mass is the harmonic mean over directions.", "The distance to the next band is the least at one k-point, among the states within 0.1 eV of the edge.", "Spin–orbit coupling on its heavy atoms can change the masses markedly.", "Coordinates of k are in the reciprocal axes of the conventional cell.", "The remaining notes are on the crystal's structure and ground state.", "r²SCAN+rVV10 puts Cu's and Ag's filled d levels too high, so such a compound's gap is typically 0.6 to 1.1 eV too narrow, and can close.", "With spin–orbit coupling a gap in r²SCAN+rVV10 is usually too narrow, so it needn't be nearer the real one than the gap without."], "values": {"electron_mass_mₑ": 1.7, "electron_masses_by_direction_mₑ": {"in the ab plane": 1.8, "along c": 1.4}, "electron_density_of_states_mass_mₑ": 8.0, "effective_density_of_conduction_states_at_300_K_per_cm3": 5.7e+20, "conduction_bottom_at": "zone-boundary point k = (0.5, 0, 0.5)", "distance_to_the_next_conduction_band_eV": 0.01, "hole_mass_mₑ": 0.2, "hole_masses_by_direction_mₑ": {"in the ab plane": 0.16, "along c": 0.47}, "hole_density_of_states_mass_mₑ": 0.55, "effective_density_of_valence_states_at_300_K_per_cm3": 1e+19, "valence_top_at": "zone-boundary point k = (0, 0.5, 1)", "distance_to_the_next_valence_band_eV": 0.31}, "structure": {"cell": {"a": 8.149, "c": 19.68}, "sites": [["Ag", "9d", 0.5, 0, 0.5], ["Bi", "9e", 0.5, 0, 0], ["Ti", "3a", 0, 0, 0], ["Se", "6c", 0, 0, 0.2435], ["Se", "18h", 0.15, 0.85, 0.0784]], "relaxed_in": "r²SCAN+rVV10", "starting_structure": "a calculated one from the Alexandria database"}, "ground_state": {"method": "r²SCAN+rVV10", "program": "dft", "energy_above_hull_meV_per_atom": 38, "magnetic_order": "none"}, "run_times": {"this_property": ["r²SCAN+rVV10 single point with band energies, 6 runs (15 atoms, 4×4×4 k-mesh): from 10 s (bands at 19 k-points) to 2.0 min (bands at 320 k-points) on 16 vCPUs, summing to 4.1 min.", "BoltzTraP2, band interpolation and Boltzmann transport (15 atoms, 8 bands, 637 irreducible k-points): 12 s on 4 vCPUs (AMD EPYC).", "Together these used 67 vCPU-minutes."]}}